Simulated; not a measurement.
{"formula": "Zr3Fe8Ir", "space_group": "R3m", "property": "magnetic moments under pressure", "method": {"name": "r²SCAN, from cells of slightly less and more volume with the shape and atoms relaxed, at 0 K", "program": "dft", "known_error": "In our tests of r²SCAN on three strongly magnetic metals, the net moment's fall with pressure was within 12% of the measured one in two of them, but three times too small in YFe₂, and in 29 crystals whose d ln m/d ln V was 1 or more, another meta-GGA found no magnetic order in half, and typically differed by a factor of two in the rest."}, "notes": ["The values leave out spin–orbit coupling.", "The remaining notes are on the crystal's structure and ground state.", "r²SCAN puts the magnetic metals Cr, Fe and Co too low in energy beside many of their compounds, so one that has been made can seem unstable, most of all where that element is among its competing phases.", "The magnetic orders were compared without spin–orbit coupling, which is strong on Ir, and can change which is lowest.", "r²SCAN can give a metal moments that are too large, or that the real one lacks, and can choose the wrong order."], "structure": {"cell": {"a": 4.944, "c": 24.284}, "sites": [["Zr", "3a", 0, 0, 0], ["Zr", "3a", 0, 0, 0.1285], ["Zr", "3a", 0, 0, 0.5102], ["Fe", "3a", 0, 0, 0.3167], ["Fe", "3a", 0, 0, 0.8168], ["Fe", "9b", 0.1669, 0.8331, 0.3994], ["Fe", "9b", 0.1673, 0.8327, 0.901], ["Ir", "3a", 0, 0, 0.6309]], "relaxed_in": "r²SCAN", "starting_structure": "a calculated one from the Alexandria database"}, "values": {"log_moment_slope_with_log_volume": 0.94, "hydrostatic_bulk_modulus_GPa": 158}, "ground_state": {"method": "r²SCAN", "program": "dft", "energy_above_hull_meV_per_atom": 57, "magnetic_order": "ferrimagnetic"}, "notes_on_the_results": {"notes": ["With 2% less and more volume (steps of 0.02 in ln V), and the shape and atoms relaxed, in the same magnetic order, the pressure changes by +3.31 and −3.01 GPa, which is a bulk modulus of 158 GPa. Each 1% of volume changes a by 0.33% and c by 0.34%.", "The integral of the spin density's size, which is 2.16 μB per atom, changes by −1.89% when squeezed and by +1.88% when stretched, so d ln m/d ln V is 0.94. The net moment changes by −0.239 and +0.245 μB per formula unit."]}, "run_times": {"this_property": ["r²SCAN relaxation in a fixed cell, 5 runs (12 atoms, 500 k-points, spin-polarised): from 33 s (2 steps) to 89 s (3 steps) on 16 vCPUs, summing to 5.5 min."]}}